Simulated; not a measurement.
{"formula": "CuGaS2", "space_group": "I-42d", "property": "the optical frequencies, with the atoms that move in each", "method": {"name": "lattice dynamics at Γ, starting from the crystal as relaxed in r²SCAN+D3", "program": "our DFT code", "run_in": "r²SCAN+D3", "as_run": ["Our DFT code calculated the vibrations at Γ by perturbation theory in r²SCAN+D3, for the relaxed crystal."], "in_general": "The harmonic frequencies at the zone centre of the primitive cell are calculated in the ground state's own method and magnetic order, for a metal or an insulator. They leave out the longitudinal shift, anharmonicity and the rest of the zone, so they can't show that a crystal is stable. Against 15 or more crystals' measurements, r²SCAN's and HSE06's highest frequency was typically 2 or 3% off, more if soft. Our DFT code gives the force constants, or VASP the forces on displaced atoms, from which our own scripts take them. The scripts impose the crystal's symmetry and the acoustic sum rule, and find the modes."}, "notes": ["Our DFT code calculated the vibrations at Γ by perturbation theory in r²SCAN+D3, for the relaxed crystal."], "structure": {"cell": {"a": 5.291, "c": 10.459}, "sites": [["Cu", "4a", 0, 0, 0], ["Ga", "4b", 0, 0, 0.5], ["S", "8d", 0.2495, 0.25, 0.125]], "relaxed_in": "r²SCAN+D3", "starting_structure": "a measured one from the Crystallography Open Database"}, "values": {"lowest_optical_vibration_at_Γ_in_cm⁻¹": 83, "highest_vibration_at_Γ_without_the_longitudinal_shift_in_cm⁻¹": 369}, "notes_on_the_results": {"notes": ["Optical vibrations at Γ in cm⁻¹, each with the element that has the largest share of its kinetic energy: 83 (×2, 74% Cu), 103 (50% Cu), 109 (76% Cu), 122 (×2, 58% Ga), 173 (×2, 49% Cu), 202 (66% Ga), 263 (73% S), 276 (×2, 78% S), 305 (100% S), 318 (100% S), 335 (×2, 68% S), 358 (100% S), 362 (×2, 81% S), 363 (81% S), 369 (83% S). In a polar crystal these are the transverse frequencies.", "Each element's frequency in cm⁻¹, if one of its atoms moved in every primitive cell, all in step, with the other atoms held, as a root mean square over sites and directions: Cu 138, Ga 207 and S 302. The root mean square of all the frequencies at Γ, with the three acoustic ones as zero, is 247 cm⁻¹."]}, "run_times": {"this_calculation": ["Our DFT code, r²SCAN+D3 DFPT Γ-point phonons with their ground state (8 atoms, 147 k-points): 70 s on 16 vCPUs (AMD EPYC)."]}}